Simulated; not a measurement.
{"formula": "Cu2HgSnTeS3", "space_group": "Cm", "property": "Bader charges", "method": {"name": "r²SCAN, with Bader's analysis of the density", "program": "our DFT code", "known_error": "In our tests on over 100 crystals, our DFT code's and VASP's mean charges of an element differed by 0.01 e in the median, and by about 0.3 e at most, in perchlorates, where our DFT code's match a calculation with all the electrons."}, "notes": ["A Bader charge is not an oxidation state: in a salt it's usually smaller, and in an alloy it also counts how the atoms share the space.", "Our own script averages the atoms' charges, and gives any maximum of the density on a bond between two like atoms of a non-metal or metalloid to those atoms.", "Electrons between the atoms, as in an electride, count as an atom's unless the density has a maximum there.", "The values leave out spin–orbit coupling.", "The remaining notes are on the crystal's structure and ground state.", "r²SCAN puts Cu's and Ag's filled d levels too high, so such a compound's gap is typically 0.6 to 1.1 eV too narrow, and can close."], "structure": {"cell": {"a": 8.133, "b": 8.127, "c": 6.918, "beta": 125.11}, "sites": [["Cu", "4b", 0, 0.2234, 0], ["Hg", "2a", 0.4889, 0, 0.4655], ["Sn", "2a", 0.9668, 0, 0.4674], ["Te", "2a", 0.3774, 0, 0.7744], ["S", "2a", 0.8794, 0, 0.7538], ["S", "4b", 0.3453, 0.2612, 0.1969]], "relaxed_in": "r²SCAN", "starting_structure": "a calculated one from the Open Quantum Materials Database"}, "values": {"mean_charges_e": {"Cu": 0.48, "Hg": 0.44, "Sn": 1.3, "Te": -0.3, "S": -0.8}, "mean_basin_volumes_Å3": {"Cu": 14.9, "Hg": 25.5, "Sn": 21.0, "Te": 34.6, "S": 25.4}}, "ground_state": {"method": "r²SCAN", "program": "our DFT code", "energy_above_hull_meV_per_atom": 70, "magnetic_order": "none"}, "run_times": {"this_property": ["Our DFT code, r²SCAN single point with Bader charges (8 atoms, 432 k-points): 15 s on 16 vCPUs (AMD EPYC)."]}}